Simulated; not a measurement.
{"formula": "Tc5Si3", "space_group": "I4/mcm", "property": "optical response and colour of a metal", "method": {"name": "r²SCAN", "program": "dft", "known_error": "In our tests on 21 metals, its reflectance near 633 nm missed the measured one by 4 percentage points in the median, but by 19 to 28 in copper, TiN and AuAl₂, and in an earlier test by 38 in VN."}, "notes": ["The spectrum is that of independent particles, without local fields or spin–orbit coupling. The free electrons' damping isn't calculated, but taken as 0.1 eV. The transitions between bands are smeared by 0.1 eV, and their lifetimes, which would smooth peaks and dips, are left out.", "A reflectance is a flat surface's at normal incidence, and the colour is that of its mirror reflection in daylight. They and ε are means over polarisations. The film is free-standing and has that mean ε, and the sunlight is AM1.5G. The sphere is far smaller than the wavelength, and a value for a range is a mean over photon energy.", "The lowest plasmon is taken as the first energy at which ε₁ rises through zero with an ε₂ under 2, or under 5 if that zero is sharp. The strongest peak of energy loss can lie far higher. Over 8 eV ε₁ often grazes zero, so the plasmon can be many eV wide, and another zero could have counted. Its energy hasn't been tested against measurement."], "values": {"unscreened_plasma_energy_of_free_electrons_eV": 2.92, "least_unscreened_plasma_energy_over_polarisations_eV": 2.51, "polarisation_of_plasmon_and_onset": "along c", "lowest_plasmon_eV": 23.67, "interband_onset_eV": null, "reflectance_percent": {"450 nm": 53, "550 nm": 53, "633 nm": 56, "650 nm": 56}, "permittivity_at_633_nm": {"ε1": 3.2, "ε2": 24}, "interband_ε2": {"0.5 eV": 114, "0.75 eV": 66, "1 eV": 44, "1.25 eV": 37, "1.5 eV": 29, "2 eV": 24, "3 eV": 18, "5 eV": 12}, "colour_CIELAB": {"L*": 79, "a*": 0, "b*": 1, "C*": 1}, "sunlight_absorbed_by_an_opaque_piece_percent": 40, "daylight_through_a_10_nm_film_percent": 19, "width_of_hyperbolic_range_eV": 0.0, "absorption_of_a_small_sphere_in_water_um2_per_um3": {"400 to 700 nm": 12, "700 to 1350 nm": 4.4}, "mean_interband_ε2_from_800_to_2500_nm": 52}, "structure": {"cell": {"a": 9.396, "c": 4.813}, "sites": [["Tc", "4b", 0, 0.5, 0.25], ["Tc", "16k", 0.0751, 0.2222, 0], ["Si", "4a", 0, 0, 0.25], ["Si", "8h", 0.1701, 0.6701, 0]], "relaxed_in": "r²SCAN", "starting_structure": "a calculated one from the Open Quantum Materials Database"}, "ground_state": {"method": "r²SCAN", "program": "dft", "energy_above_hull_meV_per_atom": 24, "magnetic_order": "none"}, "notes_on_the_results": {"notes": ["The DFT code found the electrons' ground state again for the spectrum, with its own PAW datasets, at the structure that an earlier build had relaxed. The spectrum's ε₁ includes, at each photon energy, the part from the empty bands above those that are summed, and from the atoms' cores where their datasets allow that.", "The free electrons' plasma energy is 2.92 eV (2.5 across c and 3.6 along c). The plasmon is given for light polarised along c, where the crystal conducts best. That polarisation's ε₁ first rises through zero at 3.68 eV, but with an ε₂ of 11 that is too damped to count as a plasmon. The lowest zero that is sharp, or has little loss, is the plasmon at 23.67 eV.", "For light polarised along c, the ε₂ of the transitions between bands is already over 1 at 0.3 eV, the lowest energy that is looked at, so no onset is given. A clear window, in which it stays under 1 just above the plasmon, is looked for only where the plasmon lies under 5 eV.", "At 633 nm, by axis, ε is 7.0 + 26i across c and −4.4 + 21i along c. Depending on the polarisation, it reflects 54% across c and 59% along c, a contrast of 4 points by the unrounded values.", "The absorption of a small sphere of it in water has no strong, clear peak between 0.5 and 5 eV, but rises to 42 μm² per μm³ by 5 eV. The sphere's plasmon needs ε₁ near −3.5 and a small ε₂.", "From 1.29 eV to 3.68 eV, ε₁ is negative for one polarisation and positive for another, and that is the widest of several such stretches. But to count as hyperbolic it has to be larger in size than ε₂ in both, and no such range is 0.05 eV wide. Within that stretch it comes nearest at 1.82 eV, where ε is 7.4 + 24i across c and −6.9 + 22i along c."]}, "run_times": {"this_property": ["r²SCAN single point with independent-particle optics (16 atoms, 320 k-points, 119 empty bands, k·p interpolation between 80 of the k-points): 38 s on 16 vCPUs (Intel Xeon)."]}}